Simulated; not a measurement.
{"formula": "Ti3V2As3", "space_group": "P6_3/mcm", "property": "relaxed structure and formation energy", "method": {"name": "r²SCAN", "program": "dft", "known_error": "On magnetic metals in our tests, it missed measured formation enthalpies by 0.08 eV per atom and volumes by 2% on average. Its competing phases and elements may have used any of our builds. Put on one zero, their energies agreed within 0.13 meV per atom in nine of ten, but about one magnetic run in fifty ended in another state."}, "notes": ["A learned potential took the relaxation's first steps, and DFT finished it. No distortion of lower symmetry was looked for, except any that an order of spins or orbitals brings, so the crystal may be unstable against one.", "The hull is built from a list of measured and predicted phases of these elements, in the same method. Most of those were relaxed by a learned potential and then loosely by DFT, which in a few left the potential's cell as it was.", "In our tests the cohesive energies of 22 transition metals missed by 0.4 eV per atom on average, and a compound carries its elements' errors in proportion.", "The states at the Fermi level are averaged over about 0.1 eV.", "The formation energy is relative to ω-Ti (lower in r²SCAN than its usual form), bcc V and black As (not its usual form).", "Our list of phases has no other structure of this formula, so none was compared."], "caution": "Some of these results are doubtful; see the notes after them.", "structure": {"cell": {"a": 7.397, "c": 5.046}, "sites": [["Ti", "6g", 0.258, 0, 0.25], ["V", "4d", "1/3", "2/3", 0], ["As", "6g", 0.6145, 0, 0.25]], "relaxed_in": "r²SCAN", "before_relaxation": {"source": "a calculated one from the Alexandria database", "space_group": "P6_3/mcm", "cell": {"a": 7.425, "c": 5.07}, "sites": [["Ti", "6g", 0.2566, 0, 0.25], ["V", "4d", "1/3", "2/3", 0], ["As", "6g", 0.6129, 0, 0.25]]}}, "values": {"formation_energy_eV_per_atom": -0.811, "energy_above_hull_meV_per_atom": 111, "cohesive_energy_eV_per_atom": 4.81, "band_gap_eV": 0.0, "states_at_fermi_level_per_eV_per_atom": 0.67, "unenhanced_sommerfeld_coefficient_mJ_per_K2_per_mol_of_atoms": 1.57, "density_g_per_cm3": 6.53, "volume_Å3_per_atom": 14.94, "magnetic_order": "ferrimagnetic", "kind_of_order_is_decided_in_this_method": false, "net_moment_μB_per_formula_unit": 0.5, "dimensions_of_bonding": 3, "is_polar": false, "nearest_neighbours_Å": {"Ti–As": 2.52, "V–V": 2.52}, "neighbours": {"Ti": "5 As (2 at 2.52, 1 at 2.64 and 2 at 2.69 Å), 4 V at 3.06 Å and 6 Ti (4 at 3.16 and 2 at 3.31 Å)", "V": "2 V at 2.52 Å, 6 As at 2.62 Å and 6 Ti at 3.06 Å [VAs₆ octahedron, angles 71 to 99°]", "As": "5 Ti (2 at 2.52, 1 at 2.64 and 2 at 2.69 Å) and 4 V at 2.62 Å"}, "lowest_mixture_of_other_formulas": [{"formula": "TiVAs", "space_group": "Pnma", "share_of_atoms": 0.75, "formation_energy_eV_per_atom": -0.876, "structure_is_by_analogy": true}, {"formula": "TiAs", "space_group": "P6_3/mmc", "share_of_atoms": 0.25, "formation_energy_eV_per_atom": -1.06, "structure_is_from": "the Materials Project"}], "energy_above_that_mixture_meV_per_atom": 111}, "notes_on_the_results": {"notes": ["Through its 5 As, Ti shares faces with 4 V, edges with 6 Ti, and corners with 8 Ti (Ti–As–Ti 82 to 139°) and 8 V. Through its 6 As, V shares faces with 6 Ti and 2 V, edges with 3 V, and corners with 12 Ti and 6 V (V–As–V 142°).", "The magnetic order is undecided, since the lowest states are too close to rank with confidence. DFT often gives a metal weak moments that the real one lacks, so this one's may not be real."]}, "run_times": {"relaxation_and_ground_state": ["The learned potential PET-OMat, first guess at the structure, which DFT may not use (16 atoms): 8 s on 4 vCPUs (AMD EPYC).", "r²SCAN single point, 8 runs (16 atoms): from 18 s (45 k-points, spin-polarised) to 68 s (216 k-points, spin-polarised, light settings) on 4 vCPUs (Intel Xeon), summing to 6.0 min.", "r²SCAN single point, 46 runs (16 atoms, spin-polarised): from 16 s to 3.1 min (both of those: 216 k-points, light settings) on 16 vCPUs, summing to 43 min.", "r²SCAN relaxation, 2 runs (16 atoms): 9 s (490 k-points, 4 steps) and 23 s (200 k-points, spin-polarised, 6 steps) on 16 vCPUs.", "r²SCAN single point with band energies (16 atoms, 490 k-points, bands at 104 k-points, spin-polarised): 28 s on 16 vCPUs (Intel Xeon).", "Together these used 12 vCPU-hours."]}}